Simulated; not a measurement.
{"formula": "Sr2Ni3Zn2", "space_group": "C2/m", "property": "Bader charges", "method": {"name": "r²SCAN, with Bader's analysis of the density", "program": "our DFT code", "known_error": "In our tests on over 100 crystals, our DFT code's and VASP's mean charges of an element differed by 0.01 e in the median, and by about 0.3 e at most, in perchlorates, where our DFT code's match a calculation with all the electrons."}, "notes": ["Sites are numbered by element in the order of the structure's list, and are given only where an element's atoms differ by 0.05 e or more.", "A Bader charge is not an oxidation state: in a salt it's usually smaller, and in an alloy it also counts how the atoms share the space.", "Our own script averages the atoms' charges, and gives any maximum of the density on a bond between two like atoms of a non-metal or metalloid to those atoms.", "Electrons between the atoms, as in an electride, count as an atom's unless the density has a maximum there."], "structure": {"cell": {"a": 11.164, "b": 4.094, "c": 6.531, "beta": 103.16}, "sites": [["Sr", "4i", 0.3245, 0, 0.2881], ["Ni", "2a", 0, 0, 0], ["Ni", "4i", 0.0485, 0, 0.3653], ["Zn", "4i", 0.418, 0, 0.816]], "relaxed_in": "r²SCAN", "starting_structure": "a calculated one from the Alexandria database"}, "values": {"mean_charges_e": {"Sr": 1.33, "Ni": -0.67, "Zn": -0.32}, "charges_of_unlike_sites_e": {"Ni1": -0.55, "Ni2": -0.73}, "mean_basin_volumes_Å3": {"Sr": 20.7, "Ni": 20.4, "Zn": 21.4}}, "ground_state": {"method": "r²SCAN", "program": "our DFT code", "energy_above_hull_meV_per_atom": 55, "magnetic_order": "none"}, "run_times": {"this_property": ["Our DFT code, r²SCAN single point with Bader charges (7 atoms, 672 k-points): 16 s on 16 vCPUs (AMD EPYC)."]}}